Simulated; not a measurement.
{"formula": "Ti6Ni5Pt", "space_group": "P-1", "property": "plasma frequency and Fermi velocity", "method": {"name": "r²SCAN", "program": "The DFT code and BoltzTraP2 26.3.1", "known_error": "In our tests on 28 metals, its plasma frequencies missed the measured ones by 13% in the median and were mostly too high, most of all in the magnets Fe and FeSn, at 1.7 and 2.6 times the measured."}, "notes": ["BoltzTraP2 interpolated the bands from 7438 irreducible k-points. The sums over the Fermi surface are at 300 K, without spin–orbit coupling. The plasma frequency is Drude's, unscreened. All electrons are taken to have one mean free path λ, which isn't calculated. Correlations that make electrons heavier are left out.", "These are the figures of the magnetic order that is given, and can change much with that order.", "The remaining notes are on the crystal's structure and ground state.", "r²SCAN can give a metal moments that are too large, or that the real one lacks, and can choose the wrong order."], "caution": "Some of these results are doubtful; see the notes after them.", "structure": {"cell": {"a": 4.248, "b": 6.333, "c": 7.16, "alpha": 115.65, "beta": 105.41, "gamma": 91.26}, "sites": [["Ti", "2i", 0.1419, 0.4061, 0.3353], ["Ti", "2i", 0.1823, 0.9305, 0.3683], ["Ti", "2i", 0.4714, 0.2184, 0.9569], ["Ni", "1a", 0, 0, 0], ["Ni", "2i", 0.3798, 0.3889, 0.6898], ["Ni", "2i", 0.3966, 0.8003, 0.6868], ["Pt", "1c", 0, 0.5, 0]], "relaxed_in": "r²SCAN", "starting_structure": "a calculated one from the Alexandria database"}, "values": {"plasma_frequency_eV": 2.29, "rms_fermi_velocity_1e5_m_per_s": 1.87, "resistivity_times_mean_free_path_1e-16_ohm_m2": 19.4, "lowest_plasma_frequency_eV": 1.78, "highest_plasma_frequency_eV": 2.89, "resistivity_times_mean_free_path_along_best_axis_1e-16_ohm_m2": 12.9, "resistivity_times_mean_free_path_along_worst_axis_1e-16_ohm_m2": 29.8}, "ground_state": {"method": "r²SCAN", "program": "dft", "energy_above_hull_meV_per_atom": 42, "magnetic_order": "antiferromagnetic", "kind_of_order_is_decided_in_this_method": false}, "notes_on_the_results": {"notes": ["The plasma frequency is 2.89 eV at 23° from [1−1−1], 2.06 at 24° from [101] and 1.78 at 5° from b, with a root mean square of 2.29. On their own k-mesh, these sums have 0.79 states per eV and atom at the Fermi level.", "The resistivity times λ is 12.9 × 10⁻¹⁶ Ω m² at 24° from a, 22.8 at 23° from [101] and 29.8 at 5° from b, with a harmonic mean of 19.4.", "These figures aren't quite converged: between the two densest k-meshes that were used, the lowest, the middle and the highest plasma frequency differ by 0.05, 0.07 and 0.09 eV, and their root mean square by 3%.", "The remaining notes are on the crystal's structure and ground state.", "The magnetic order is undecided, since the lowest states are too close to rank with confidence."]}, "run_times": {"this_property": ["r²SCAN single point with band energies, 54 runs (24 atoms, 280 k-points, spin-polarised): from 1.8 min (bands at 127 k-points) to 6.2 min (bands at 160 k-points) on 16 vCPUs, summing to 2.8 h.", "BoltzTraP2, band interpolation and Boltzmann transport, 4 runs (24 atoms): from 8 s (28 bands, 127 irreducible k-points) to 60 s (30 bands, 2,594 irreducible k-points) on 4 vCPUs (AMD EPYC), summing to 90 s.", "BoltzTraP2, band interpolation and Boltzmann transport (24 atoms, 30 bands, 7,438 irreducible k-points): 2.4 min on 32 vCPUs (AMD EPYC).", "Together these used 46 vCPU-hours."]}}